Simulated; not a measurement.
{"formula": "VMnAlC", "space_group": "P-3m1", "property": "Bader charges", "method": {"name": "r²SCAN, with Bader's analysis of the density", "program": "our DFT code", "known_error": "In our tests on over 100 crystals, our DFT code's and VASP's mean charges of an element differed by 0.01 e in the median, and by about 0.3 e at most, in perchlorates, where our DFT code's match a calculation with all the electrons."}, "notes": ["Sites are numbered by element in the order of the structure's list, and are given only where an element's atoms differ by 0.05 e or more.", "A Bader charge is not an oxidation state: in a salt it's usually smaller, and in an alloy it also counts how the atoms share the space.", "Our own script averages the atoms' charges, and gives any maximum of the density on a bond between two like atoms of a non-metal or metalloid to those atoms.", "Electrons between the atoms, as in an electride, count as an atom's unless the density has a maximum there.", "The remaining notes are on the crystal's structure and ground state.", "r²SCAN can give a metal moments that are too large, or that the real one lacks, and can choose the wrong order."], "caution": "The crystal's structure or ground state is in some doubt; see the notes after the results.", "structure": {"cell": {"a": 2.873, "c": 12.943}, "sites": [["V", "2d", "1/3", "2/3", 0.0873], ["Mn", "2d", "1/3", "2/3", 0.4165], ["Al", "2d", "1/3", "2/3", 0.7471], ["C", "1a", 0, 0, 0], ["C", "1b", 0, 0, 0.5]], "relaxed_in": "r²SCAN", "starting_structure": "a calculated one from the Open Quantum Materials Database"}, "values": {"mean_charges_e": {"V": 1.02, "Mn": 0.53, "Al": 0.0, "C": -1.56}, "charges_of_unlike_sites_e": {"C1": -1.76, "C2": -1.35}, "mean_basin_volumes_Å3": {"V": 10.1, "Mn": 11.2, "Al": 15.2, "C": 9.8}}, "ground_state": {"method": "r²SCAN", "program": "our DFT code", "energy_above_hull_meV_per_atom": 65, "magnetic_order": "ferromagnetic", "kind_of_order_is_decided_in_this_method": false}, "notes_on_the_results": {"notes": ["The remaining notes are on the crystal's structure and ground state.", "The magnetic order is undecided, since the lowest states are too close to rank with confidence."]}, "run_times": {"this_property": ["Our DFT code, r²SCAN single point with Bader charges (8 atoms, 1,156 k-points, spin-polarised): 27 s on 16 vCPUs (AMD EPYC)."]}}